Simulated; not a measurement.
{"formula": "ScCoC2", "space_group": "P4/nmm", "property": "orbital make-up of the electronic states", "method": {"name": "r²SCAN, with Löwdin's projections of the states", "program": "our DFT code", "known_error": "In our tests on 61 crystals, our DFT code and VASP agreed within 0.05 eV on a centre and 1 point on a share nine times in ten, but another choice of orbitals often changes a share by 10 to 60% of itself, and typically moves a centre by 0.1 eV, or by 0.3 for an early metal's d and 0.7 for a metal's p."}, "notes": ["Our DFT code projects the states on free atoms' orbitals, made orthogonal by Löwdin's method, and our own script averages over energy, so counts and shares are approximate.", "A shell's centre is the mean energy of the middle 80% of its filled states, over all its element's atoms, and its marks are the means around their 10% and 90% points. Its count includes its share of the bonds, so a formally empty shell has one too.", "Energies are from the Fermi level, and states are counted down to −12 eV, or −17 for Sc 3d and C 2p. A shell may have gaps between its marks, so its centre is a mean and needn't be a level. Weight in a distant band can pull a mark far out, and the centre too.", "Densities of states are of both spins, and are converged to about 5%, except beside narrow peaks and in dips. Those at the Fermi level are averaged over about 0.1 eV, so beside a steep edge they take in its tail.", "The rest of the states lies in shells that aren't named, such as most elements' outer s, or in no orbital, as between the atoms. Most metals' empty p shells aren't projected on, so their neighbours' counts and shares take in part of that weight.", "The d shell of Sc is wide enough to take in part of the neighbours' states, so its weight in the filled states and at the Fermi level can be too high.", "The remaining notes are on the crystal's structure and ground state.", "A real form can lie above another if it is made at high pressure or temperature. DFT can also misrank two forms, as r²SCAN puts rutile above anatase, and hcp Co above bcc.", "r²SCAN puts the magnetic metals Cr, Fe and Co too low in energy beside many of their compounds, so one that has been made can seem unstable, most of all where that element is among its competing phases."], "values": {"filled_shells": {"Sc 3d": {"electrons_per_atom": 1.8, "centre_eV": -3.18, "lower_mark_eV": -8.9, "upper_mark_eV": -0.9}, "Co 3d": {"electrons_per_atom": 7.8, "centre_eV": -2.21, "lower_mark_eV": -5.4, "upper_mark_eV": -0.8}, "C 2p": {"electrons_per_atom": 3.3, "centre_eV": -5.12, "lower_mark_eV": -9.9, "upper_mark_eV": -1.4}}, "states_at_the_fermi_level_per_eV_per_atom": 0.11, "mean_states_per_eV_per_atom_in_ranges_from_the_fermi_level": {"−1.5 to 0 eV": 0.71, "−0.3 to 0 eV": 0.17, "0 to 0.3 eV": 0.14, "0 to 1.5 eV": 0.33}, "shares_at_the_fermi_level_percent": {"Co 3d": 52, "Sc 3d": 23, "C 2p": 22, "the rest": 4}, "states_at_the_fermi_level_per_eV_per_atom_of_its_element": {"Sc 3d": 0.1, "Co 3d": 0.24, "C 2p": 0.049}}, "structure": {"origin_choice": 2, "cell": {"a": 3.339, "c": 7.173}, "sites": [["Sc", "2c", 0.25, 0.25, 0.346], ["Co", "2a", 0.75, 0.25, 0], ["C", "2c", 0.25, 0.25, 0.6533], ["C", "2c", 0.25, 0.25, 0.8502]], "relaxed_in": "r²SCAN", "starting_structure": "a calculated one from the Materials Project"}, "ground_state": {"method": "r²SCAN", "program": "our DFT code", "energy_above_hull_meV_per_atom": 9, "magnetic_order": "none"}, "notes_on_the_results": {"notes": ["Within 1.5 eV of the Fermi level the density of states, per eV and atom and averaged over about 0.1 eV, is highest (1.32) at −1.40 eV. It stays above half of that from −2.23 to −0.63 eV. Within 1.5 eV of the Fermi level it is lowest (0.11) at the Fermi level.", "The remaining notes are on the crystal's structure and ground state.", "Another structure of this formula, one built by analogy with a form of LuCoC₂, in space group Amm2, lies 7 meV per atom below the crystal."]}, "run_times": {"this_property": ["Our DFT code, r²SCAN single point with density of states (8 atoms, 605 k-points, 3,600-point k-mesh for the density of states): 25 s on 4 vCPUs (AMD EPYC)."]}}